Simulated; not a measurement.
{"formula": "Li4Fe3AlO8", "space_group": "R-3m", "property": "effective masses", "method": {"name": "r²SCAN+U without spin–orbit coupling or phonons, as the bare bands' conductivity masses, averaged over each edge's carriers at 300 K", "program": "The DFT code and BoltzTraP2 26.3.1"}, "notes": ["A carrier's mass is the harmonic mean over directions.", "The distance to the next band is the least at one k-point, among the states within 0.1 eV of the edge.", "The moments are held in their order, which a real crystal may have lost at 300 K. Another order, even of nearly the same energy, can halve or double a heavy mass.", "Values are capped at 50 mₑ. A heavier mass is only rough, and the interpolation's noise can make it far too light.", "The calculated cell is nearly 8 copies of a smaller one. That folds the bands, so the next band can be the same one, brought from another wavevector.", "These masses can depend strongly on the U, and with the same U two codes differed by a quarter in one of our tests. Real carriers in such a crystal may hop as small polarons, which are left out.", "The remaining notes are on the crystal's structure and ground state.", "In our tests on oxides, the gap in r²SCAN with a U missed measured ones by 0.5 eV on average, and was about as often too wide as too narrow.", "r²SCAN+U can choose the wrong magnetic order, or give one to a crystal that really has none."], "caution": "Some of these results are doubtful; see the notes after them.", "structure": {"cell": {"a": 5.842, "c": 14.414}, "sites": [["Li", "3a", 0, 0, 0], ["Li", "9e", 0.5, 0, 0], ["Fe", "9d", 0.5, 0, 0.5], ["Al", "3b", 0, 0, 0.5], ["O", "6c", 0, 0, 0.2442], ["O", "18h", 0.1598, 0.8402, 0.5746]], "relaxed_in": "r²SCAN+U (U = 2.5 eV on Fe)", "starting_structure": "a calculated one, made by putting other elements into a structure from the Materials Project or the Crystallography Open Database and relaxing it with the learned potential PET-OMat"}, "values": {"electron_mass_mₑ": 3.0, "electron_masses_by_direction_mₑ": {"in the ab plane": 2.0, "along c": "over 50"}, "electron_density_of_states_mass_mₑ": 9.2, "effective_density_of_conduction_states_at_300_K_per_cm3": 7e+20, "distance_to_the_next_conduction_band_of_its_spin_eV": 0.0, "hole_mass_mₑ": 3.5, "hole_masses_by_direction_mₑ": {"in the ab plane": 2.3, "along c": "over 50"}, "hole_density_of_states_mass_mₑ": 7.7, "effective_density_of_valence_states_at_300_K_per_cm3": 5.4e+20, "distance_to_the_next_valence_band_of_its_spin_eV": 0.0}, "ground_state": {"method": "r²SCAN+U", "program": "dft", "energy_above_hull_meV_per_atom": 34, "magnetic_order": "antiferromagnetic"}, "notes_on_the_results": {"notes": ["Electrons: 2.02 mₑ in the ab plane and 3200 along c, with a harmonic mean of 3.02. Their density-of-states mass, with all bands and valleys, is 9.18 mₑ. Two bands of one spin meet at the edge, to within 5 meV.", "Holes: 2.32 mₑ in the ab plane and 210 along c, with a harmonic mean of 3.46. Their density-of-states mass, with all bands and valleys, is 7.74 mₑ. Two bands of one spin meet at the edge, to within 5 meV."], "on_the_method": {"known_error": "We have no test on magnets or on bands as narrow as its electrons' and holes', whose masses depend strongly on the functional and the U, and whose real carriers often hop as small polarons."}}, "run_times": {"this_property": ["r²SCAN+U single point with band energies, 6 runs (32 atoms, 200 k-points, spin-polarised): from 25 s (bands at 1 k-point) to 2.5 min (bands at 320 k-points) on 16 vCPUs (Intel Xeon), summing to 8.2 min.", "BoltzTraP2, band interpolation and Boltzmann transport (32 atoms, 16 bands, 417 irreducible k-points): 8 s on 4 vCPUs (AMD EPYC).", "Together these used 2.2 vCPU-hours."]}}